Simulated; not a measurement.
{"formula": "Cu2TiSn", "space_group": "P6_3/mmc", "property": "Bader charges", "method": {"name": "r²SCAN, with Bader's analysis of the density", "program": "our DFT code", "known_error": "In our tests on over 100 crystals, our DFT code's and VASP's mean charges of an element differed by 0.01 e in the median, and by about 0.3 e at most, in perchlorates, where our DFT code's match a calculation with all the electrons."}, "notes": ["A Bader charge is not an oxidation state: in a salt it's usually smaller, and in an alloy it also counts how the atoms share the space.", "Our own script averages the atoms' charges, and gives any maximum of the density on a bond between two like atoms of a non-metal or metalloid to those atoms.", "Electrons between the atoms, as in an electride, count as an atom's unless the density has a maximum there.", "The values leave out spin–orbit coupling."], "values": {"mean_charges_e": {"Cu": -0.59, "Ti": 1.38, "Sn": -0.19}, "mean_basin_volumes_Å3": {"Cu": 14.9, "Ti": 11.4, "Sn": 21.2}}, "structure": {"cell": {"a": 4.228, "c": 8.053}, "sites": [["Cu", "4f", "1/3", "2/3", 0.6018], ["Ti", "2c", "1/3", "2/3", 0.25], ["Sn", "2a", 0, 0, 0]], "relaxed_in": "r²SCAN", "starting_structure": "a calculated one from the Alexandria database"}, "ground_state": {"method": "r²SCAN", "program": "our DFT code", "energy_above_hull_meV_per_atom": 69, "magnetic_order": "none"}, "run_times": {"this_property": ["Our DFT code, r²SCAN single point with Bader charges (8 atoms, 864 k-points): 47 s on 4 vCPUs (Intel Xeon)."]}}